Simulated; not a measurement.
{"formula": "Mg2Rh5GaB2", "space_group": "P4/mbm", "property": "core-level shift in X-ray photoemission", "of": {"line": "Rh 3d", "reference": "rhodium, in space group 225"}, "method": {"name": "r²SCAN without spin–orbit coupling, with a core electron lifted to the Fermi level on one atom in a supercell of 60 atoms, and the valence electrons relaxed (ΔSCF). Our own script subtracts the reference crystal's result", "program": "VASP 6.6.1", "known_error": "In our tests on 43 lines of metals it missed the measured shifts by 0.3 eV on average, and Pd's and Pt's in intermetallics were about 0.6 too high."}, "notes": ["The sites of Rh are numbered as the structure lists them, and a value without a site is the mean over its atoms.", "A positive shift is a higher binding energy than the reference's. The initial-state part is from the level's depth in the ground state, and the screening part is positive where the hole is screened less well than in the reference. Satellites, vibrations and surfaces are left out.", "The level's depth is from the crystal's own cell, and the screening part from two runs of the supercell with the same settings, with the hole and without. There the hole's atom is a species of its own, and the others may have softer PAW files.", "The reference was calculated at its measured structure."], "structure": {"cell": {"a": 9.333, "c": 2.91}, "sites": [["Mg", "4g", 0.1758, 0.6758, 0], ["Rh", "2c", 0, 0.5, 0.5], ["Rh", "8j", 0.0711, 0.2152, 0.5], ["Ga", "2a", 0, 0, 0], ["B", "4g", 0.3736, 0.8736, 0]], "relaxed_in": "r²SCAN", "starting_structure": "a calculated one from the Materials Cloud three-dimensional crystals database, as copied in the data set Massive Atomic Diversity"}, "values": {"binding_energy_from_the_fermi_level_eV": 307.14, "binding_energy_shift_eV": -0.06, "initial_state_part_eV": -0.47, "screening_part_eV": 0.41, "binding_energy_from_the_fermi_level_by_site_eV": {"Rh1": 307.39, "Rh2": 307.08}, "binding_energy_shift_by_site_eV": {"Rh1": 0.19, "Rh2": -0.12}, "initial_state_part_by_site_eV": {"Rh1": -0.25, "Rh2": -0.52}, "screening_part_by_site_eV": {"Rh1": 0.44, "Rh2": 0.4}, "counted_from": "the Fermi level", "reference_counted_from": "the Fermi level"}, "ground_state": {"method": "r²SCAN", "program": "our DFT code", "energy_above_hull_meV_per_atom": 0, "magnetic_order": "none"}, "run_times": {"this_property": ["VASP, r²SCAN ground state with its core levels, 2 runs: 19 s (1 atom, 25×25×25 k-mesh) and 4.6 min (20 atoms, 352 k-points) on 16 vCPUs.", "VASP, r²SCAN ΔSCF core-level binding energy from a ground state and a core-hole run, 3 runs: from 7.0 min (27 atoms, 4×4×4 k-mesh) to 19 min (60 atoms, 36 k-points) on 16 vCPUs (AMD EPYC), summing to 39 min.", "Together these used 12 vCPU-hours.", "Its runs, timed or not, include those on its reference."]}}